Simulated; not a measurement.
{"formula": "SrGa2Al", "space_group": "Pnma", "property": "electric field gradients and quadrupole couplings", "method": {"name": "r²SCAN", "program": "dft", "known_error": "In our tests on 74 crystals, 83 quadrupole couplings of various elements lay typically 10% from the measured ones, and within 25% four times in five, though small ones can be far off."}, "notes": ["The gradients are for atoms at rest. Vzz is the tensor's principal value of largest size. A coupling is the size of eQVzz/h, for the isotope's tabulated quadrupole moment Q (Stone, IAEA, INDC(NDS)-0833, 2021). A site's number counts its element's sites in the structure's order."], "caution": "Some of these results are doubtful; see the notes after them.", "values": {"sites": {"Sr": {"Vzz_1e21_V_per_m2": 0.95, "asymmetry": 0.8, "isotope": "87Sr", "quadrupole_coupling_size_MHz": 6.97, "highest_NQR_line_MHz": 1.1}, "Ga1": {"Vzz_1e21_V_per_m2": 3.71, "asymmetry": 0.48, "isotope": "69Ga", "quadrupole_coupling_size_MHz": 15.4, "highest_NQR_line_MHz": 7.97}, "Ga2": {"Vzz_1e21_V_per_m2": -2.56, "asymmetry": 0.62, "isotope": "69Ga", "quadrupole_coupling_size_MHz": 10.6, "highest_NQR_line_MHz": 5.63}, "Al": {"Vzz_1e21_V_per_m2": 0.96, "asymmetry": 0.67, "Vzz_axis": "along a", "isotope": "27Al", "quadrupole_coupling_size_MHz": 3.42, "highest_NQR_line_MHz": 0.955}}}, "structure": {"cell": {"a": 7.578, "b": 4.195, "c": 11.474}, "sites": [["Sr", "4c", 0.1272, 0.25, 0.1361], ["Ga", "4c", 0.0413, 0.25, 0.6572], ["Ga", "4c", 0.2019, 0.25, 0.8511], ["Al", "4c", 0.1344, 0.25, 0.4382]], "relaxed_in": "r²SCAN", "starting_structure": "a calculated one from the Alexandria database"}, "ground_state": {"method": "r²SCAN", "program": "dft", "energy_above_hull_meV_per_atom": 12, "magnetic_order": "none"}, "notes_on_the_results": {"notes": ["By Löwdin's projections, Al's p orbital along the axis of Vzz holds 0.67 electrons, and the two across it 0.67 each on average. These counts move charge from anions to cations, so they compare only between sites with like neighbours, and to about 0.03 electron. In our tests an imbalance of under 0.2 electron followed the gradient poorly.", "At Sr, Ga1 and Ga2, a coarser mesh of k-points may change the gradient by up to a quarter, or by 0.04 × 10²¹ V/m² where it is small.", "Where the asymmetry is near 1, Vzz's sign and axis say little."]}, "run_times": {"this_property": ["r²SCAN single point with electric field gradients, 2 runs (16 atoms): 13 s (240 k-points) and 20 s (528 k-points) on 16 vCPUs (AMD EPYC).", "r²SCAN single point (16 atoms, 240 k-points): 17 s on 16 vCPUs (AMD EPYC).", "Together these used 13 vCPU-minutes."]}}